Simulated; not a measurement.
{"title": "A matched pair for the selective deposition of Mo: Mo(CO)₆, with AcOH as the inhibitor, on TiN(100) and on SiO₂", "precursor": "Mo(CO)₆ [hexacarbonylmolybdenum]", "inhibitor": "AcOH [acetic acid]", "co-reactant": "H₂ [hydrogen]", "series": ["Selective deposition: each precursor, after AcOH [acetic acid], on two surfaces. The first is bare TiN(100), and the second is amorphous SiO₂ with 4.1 OH per nm²", "Selective deposition: Mo(CO)₆ [hexacarbonylmolybdenum], after each inhibitor, on two surfaces. The first is bare TiN(100), and the second is amorphous SiO₂ with 4.1 OH per nm²"], "method": "Plane-wave PAW DFT, on periodic slabs. Learned potentials quenched any glass and proposed the poses and paths, and r²SCAN+rVV10 refined the lowest, so it gives the structures, bond lengths and charges. The other functionals' energies are single points on those structures, with hybrids only where the slab has a gap. A lower pose or path may exist, and only a few sorts of first reaction were searched. On a layer those were up to three sorts at what is left of the surface, and one attack on the inhibitor.", "known_errors": "Such calculations failed our test of whether they predict a measured selectivity. A kinetic rule, which we fixed beforehand, turned their energies into a call of growth on one surface, on the other, or with no selectivity. It was right for 22 of 50 published cases (44%), where always saying “no selectivity” is right for 25. Of the 25 selective cases it got 6 and had 3 backwards, and it called 9 of the other 25 selective. Where all the functionals agreed it was right for 19 of 38. On 24 further cases it got 11, as does that same guess. This tests the slabs, the energies and that rule together, and says nothing of any one energy's accuracy. The simpler comparisons of rates that are given here weren't tested themselves, and neither they nor the methods' agreement should be read as a forecast of whether or where a film grows. Each surface is one small, ideal patch, which is taken to stay as it is. A rate is that of the most reactive site that was found, however scarce, so a face with few such sites can seem as reactive as one with many. Steps, grain boundaries, dirt, later reactions, the precursor's decomposition in the gas and the growth of nuclei are left out, so a ratio of first steps' rates isn't a film's selectivity. This method's transition states missed our check against measurements: r²SCAN+rVV10 put 18 of 19, mostly of small molecules on silicon and metals, lower against the gas than experiments do, and was off by 0.38 eV on average (76% of their mean size, or 3.7 decades in a rate at 250 °C), and rev-vdW-DF2 by 0.30 eV (59%). A second check judged r²SCAN+rVV10's mean errors by pass marks that we fixed beforehand. Its measurements are mostly of small molecules, and its desorptions mostly of weakly bound ones, near 200 K. The 55 free-energy barriers to desorption from metals were 22% off, mostly too high, which passes, but is no better than guessing one value for all (rev-vdW-DF2 was 30% off, mostly too low, and misses). Without Au and Ag r²SCAN+rVV10's error is 32%, which would miss. The 31 on bare oxides and graphite were 18% off, which passes (rev-vdW-DF2 was 29% off, and misses). The 20 prefactors of desorption were 1.5 decades off, mostly too high, which only just passes, but is no better than guessing one value for all. The 16 free-energy barriers to a first reaction on metals were 26% off, mostly too low, which misses (rev-vdW-DF2 was 26% off, mostly too low, and misses). The 14 free-energy barriers to a layer's decomposition on metals were 51% off, mostly too high, which misses, and is no better than guessing one value for all (rev-vdW-DF2 was 50% off, and misses). The worst was four times too high, in a perfect layer that left its fragments no free site, and 3 more layers gave no value. The 10 chances that a precursor reacts at a collision were 4.2 decades off, too high in 8, which misses, and is no better than guessing one value for all (rev-vdW-DF2 was 4.0 decades off, too high in 8, and misses). About half of those references are our estimates from the dose that saturates a face, whereas the calculation is for its best site. The 12 chances that H₂ or CH₄ reacts at a collision with a metal were 1.6 decades off, too high in 12, which passes (rev-vdW-DF2 was 1.0 decades off, too high in 10, and passes). The 43 full layers' densities were 27% off, which misses. On metals the outcome was right for 42 of 43 molecules that react on heating, and 18 of 27 that leave whole, which misses. Another 5 of its slowest cases hadn't ended. No rate was checked for a precursor of Mo, Ru or Hf, on a native oxide, or for any precursor on a layer. The SiO₂ slab isn't in its lowest form. The values here count from the slab as it was prepared, unless they say otherwise.", "definitions": "Energies are electronic ones, in eV, with no zero-point term. A binding energy, a top and a reaction energy count from the surface and the molecule apart, and are negative where they lie lower. A reaction's top is its highest saddle, or what stands in for one, and its products may lie higher still. Its barrier is that top above the whole molecule's bound state, as it's given. No barrier was searched between that state and the gas or a path's start, so the desorption barrier is taken as the binding's size. A reaction's values are those of the site where its path was followed, and its product may lie lower at another. A table of the fastest reaction's rates takes each method's own fastest at each temperature. But on a layer each reaction's way in from the gas was followed too, and gives the top where it's the harder step. A layer's loss counts from the intact layer, with any co-reactant apart. It's that of one of the better-held molecules, so a weaker one may go sooner, and the last ones later. A method that has no value for it is given r²SCAN+rVV10's in the fates. Those and the uptakes are a freshly dosed layer's, before any co-reactant. A star marks what is bound to the surface, and ·H a molecule or ligand that has taken up a hydrogen.", "rates": {"about": "Rates are by transition-state theory, from each named method's energies on r²SCAN+rVV10's structures, with a value for each temperature. The spread is the range of the methods' logarithms. rev-vdW-DF2 and optB88-vdW are close kin, so their agreement shows little. Gases are ideal, with their translation, rigid rotation, symmetry number and spin. Calculated vibrations are r²SCAN+rVV10's harmonic ones, of the whole molecule and of the surface's light atoms that it engages. A small imaginary one counts as real, and any under 50 cm⁻¹ is raised to that. Vibrations from the clean face are r²SCAN+rVV10's harmonic ones for the same sort of state without the inhibitor, so they leave out any entropy that crowding takes. Estimated vibrations come from a rule of ours, which turns a gas's rigid motions into soft vibrations and is fitted to calculated ones, so their prefactors are only typical ones. On 919 calculated states, most of them outside that fit, it misses the free energy's thermal part by 12% on average (about 13-fold in a rate at 280 °C), and by far more with bulky ligands, so it's shifted to match a like calculated state where there is one. For a bulky precursor that is bonded or reacting on an insulator's layer, that shift instead comes from fits of ours to how tightly its structure is held, made on about 4,000 calculated states. With each face left out in turn, they miss those states' thermal part by 5% on average (about threefold in a rate at 250 °C). They're less sure in the most crowded states, and at a top that is no saddle. On a conductor's layer the same fits are used, and are less sure, since they were made on insulators. They're corrected there by half of their mean miss on the clean face, for that precursor or else for others. Every site is taken to cover 0.2 nm², to match the calculated one, to ignore its neighbours and to trap each molecule that strikes it while it's empty. Desorption follows from that by detailed balance. “At once” marks a constant over kT/h, about 10¹³ s⁻¹, where this theory fails and no spread is given. A reaction's rate is how fast an unreacted site is converted for good, if that were its only reaction. A product can fall back until its by-product leaves, or until a further step uses it up, which is assumed to take a second. Only the time that a site spends unreacted is counted, so a rate can exceed that step's. A layer's group that leaves as a molecule counts as lost only once it's in the gas. An H atom that splits off an arriving molecule on a metal is assumed not to return. The rate includes the wait for a molecule, so it can't exceed the collisions, and methods that all reach that limit may still differ on the barrier. Tunnelling, other conformers and a weakly bound molecule's free gliding are left out, so the spread isn't the whole error. These are single steps on an ideal face, and not rates of growth.", "celsius": [150, 250, 350], "pressures_Pa": {"precursor": 10, "inhibitor": 100, "co-reactant": 100}}, "surfaces": {"TiN(100)": {"is": "bare TiN(100)", "work_function_eV": {"r²SCAN+rVV10": 2.79}}, "SiO₂": {"is": "amorphous SiO₂ with 4.1 OH per nm²", "note": "This is one patch of 1.5 nm² of one glass, whose sites differ from each other and from other patches'. It has strained small rings, and hollows about 5 Å deep.", "slab's_band_edges_from_the_vacuum_eV": {"r²SCAN+rVV10": {"highest_filled": -8.15, "lowest_empty": -1.93}, "HSE06-D3(BJ)": {"highest_filled": -9.09, "lowest_empty": -1.75}}}}, "precursor_on_the_clean_surfaces": {"TiN(100)": {"whole_molecule": {"held_by": "2 bonds between its C and the face's Ti and 4 bonds between its O and the face's Ti", "shortest_distances_Å": {"its C to the face's Ti": 2.12, "its O to the face's Ti": 2.11}, "its_most_stretched_bond": "Mo–C, by 9%", "bader_charge_of_the_bound_molecule_e": -1.31, "binding_energy_eV": {"r²SCAN+rVV10": -1.66, "rev-vdW-DF2": -1.1, "optB88-vdW": -1.33, "spread": "0.56 eV (34%)"}, "vibrations": "calculated", "desorption": {"log10_prefactor_per_second_at_250_C": 19.5, "log10_rate_constant_per_second": {"r²SCAN+rVV10": [0.3, 4.0, 6.5], "rev-vdW-DF2": [7.0, 9.4, 11.0], "optB88-vdW": [4.2, 7.2, 9.1], "spread": [6.7, 5.4, 4.5]}}}, "fastest_reaction_by_r²SCAN+rVV10_at_250_C": {"equation": "Mo(CO)₆ → Mo(CO)₅* + CO* (one of its paths)", "doubts": ["Some of these results are doubtful; see the notes after them."], "sort": "scission of its Mo–CO bond", "lengths_at_its_top_Å": {"Mo–C, parting": 2.5}, "bader_charge_of_the_gas's_atoms_at_its_end_e": -1.59, "reaction_energy_eV": {"r²SCAN+rVV10": -2.49, "rev-vdW-DF2": -1.81, "optB88-vdW": -2.11, "spread": "0.68 eV (27%)"}, "vibrations": "calculated", "log10_prefactor_per_second_at_250_C": 13.7, "notes_on_the_results": {"doubts": ["Its saddle is DFT's version of a proposed path's top, and wasn't joined to the reactants and the product, so a higher one may lie on the way.", "Its reaction energy is that of a lower form of the product, to which no way was calculated."]}}, "other_reactions": [{"equation": "Mo(CO)₆ → MoC₆O₆*, with new covalent bonds", "no_result": "DFT followed it, but its top, its product or its rate was unsound, so its values are left out. As calculated it wasn't clearly faster than those that are given, though it might be."}, {"equation": "Mo(CO)₆ → Mo(CO)₅* + CO* (one of its paths)", "doubts": ["Some of these results are doubtful; see the notes after them."], "r²SCAN+rVV10": {"reaction_energy_eV": -2.49}, "notes_on_the_results": {"doubts": ["Its saddle is very loose, or another motion's.", "Its reaction energy is that of a lower form of the product, to which no way was calculated."]}}]}, "SiO₂": {"cell": "1.45 nm², 101 atoms before the gas, 1×1 k-points and 540 eV", "whole_molecule": {"held_by": "2 hydrogen bonds between its O and the face's H", "shortest_distances_Å": {"its O to the face's H": 1.9}, "bader_charge_of_the_bound_molecule_e": 0.0, "binding_energy_eV": {"r²SCAN+rVV10": -0.76, "rev-vdW-DF2": -0.64, "optB88-vdW": -0.95, "HSE06-D3(BJ)": -0.89, "ωB97M-V": -0.78, "spread": "0.31 eV (41%)"}, "vibrations": "calculated", "desorption": {"log10_prefactor_per_second_at_250_C": 17.6, "log10_rate_constant_per_second": {"r²SCAN+rVV10": [9.9, 11.4, 12.3], "rev-vdW-DF2": [11.3, 12.5, "at once"], "optB88-vdW": [7.5, 9.5, 10.8], "HSE06-D3(BJ)": [8.3, 10.1, 11.3], "ωB97M-V": [9.6, 11.1, 12.2], "spread": [3.8, 3.0, null]}}}, "fastest_reaction_by_r²SCAN+rVV10_at_250_C": {"equation": "Mo(CO)₆ → Mo(CO)₅* + CO", "sort": "loss of its CO to the gas", "lengths_at_its_top_Å": {"Mo–C, parting": 3.02, "Mo–O, forming": 2.88}, "reaction_energy_with_the_by_product_in_the_gas_eV": {"r²SCAN+rVV10": 0.25, "rev-vdW-DF2": 0.41, "optB88-vdW": 0.06, "HSE06-D3(BJ)": 0.16, "ωB97M-V": 0.05, "spread": "0.36 eV (144%)"}, "desorption_barrier_of_the_by_product_eV": {"r²SCAN+rVV10": 0.11, "rev-vdW-DF2": 0.09, "optB88-vdW": 0.14, "HSE06-D3(BJ)": 0.12, "ωB97M-V": 0.11, "spread": "0.05 eV (45%)"}, "vibrations": "calculated", "log10_prefactor_per_second_at_250_C": 13.3}}}, "inhibitor_on_the_clean_surfaces": {"TiN(100)": {"doubts": ["Some of these results are doubtful; see the notes after them."], "whole_molecule": {"held_by": "1 bond between its O and the face's Ti and 1 hydrogen bond between its H and the face's N", "shortest_distances_Å": {"its O to the face's Ti": 2.17, "its H to the face's N": 1.56}, "its_most_stretched_bond": "O–H, by 9%", "bader_charge_of_the_bound_molecule_e": -0.11, "binding_energy_eV": {"r²SCAN+rVV10": -1.21, "rev-vdW-DF2": -1.04, "optB88-vdW": -1.12, "spread": "0.17 eV (14%)"}, "vibrations": "calculated", "desorption": {"log10_prefactor_per_second_at_250_C": 17.2, "log10_rate_constant_per_second": {"r²SCAN+rVV10": [3.3, 5.9, 7.7], "rev-vdW-DF2": [5.2, 7.5, 9.1], "optB88-vdW": [4.4, 6.8, 8.5], "spread": [1.9, 1.6, 1.4]}}}, "fastest_reaction_by_r²SCAN+rVV10_at_250_C": {"equation": "AcOH → OAc* + H*, by O–H scission, with the H going to the face's N", "sort": "scission of its O–H bond at the face's N", "lengths_at_its_top_Å": {"O–H, parting": 1.17, "H–N, forming": 1.35}, "bader_charge_of_the_gas's_atoms_at_its_end_e": -0.4, "reaction_energy_eV": {"r²SCAN+rVV10": -1.87, "rev-vdW-DF2": -1.57, "optB88-vdW": -1.7, "spread": "0.30 eV (16%)"}, "vibrations": "calculated"}, "notes_on_the_results": {"doubts": ["The program warned of the electronic state or energy of the bound molecule (density in vacuum)."]}}, "SiO₂": {"cell": "1.45 nm², 101 atoms before the gas, 1×1 k-points and 540 eV", "whole_molecule": {"held_by": "2 hydrogen bonds between its O and the face's H and 1 hydrogen bond between its H and the face's O", "shortest_distances_Å": {"its O to the face's H": 1.74, "its H to the face's O": 1.82}, "bader_charge_of_the_bound_molecule_e": 0.03, "binding_energy_eV": {"r²SCAN+rVV10": -1.1, "rev-vdW-DF2": -1.05, "optB88-vdW": -1.18, "HSE06-D3(BJ)": -1.12, "ωB97M-V": -1.06, "spread": "0.13 eV (12%)"}, "vibrations": "calculated", "desorption": {"log10_prefactor_per_second_at_250_C": 17.8, "log10_rate_constant_per_second": {"r²SCAN+rVV10": [5.9, 8.2, 9.7], "rev-vdW-DF2": [6.5, 8.7, 10.1], "optB88-vdW": [4.9, 7.4, 9.0], "HSE06-D3(BJ)": [5.7, 8.0, 9.6], "ωB97M-V": [6.4, 8.6, 10.0], "spread": [1.6, 1.3, 1.1]}}}, "fastest_reaction_by_r²SCAN+rVV10_at_250_C": {"equation": "OH* + AcOH → OAc* + H₂O", "sort": "condensation of its O–H with the face's O–H group", "lengths_at_its_top_Å": {"O–H, parting": 1.17, "Si–O, parting": 1.78, "H–O, forming": 1.22, "Si–O, forming": 1.84}, "reaction_energy_with_the_by_product_in_the_gas_eV": {"r²SCAN+rVV10": 0.02, "rev-vdW-DF2": 0.08, "optB88-vdW": -0.01, "HSE06-D3(BJ)": 0.03, "ωB97M-V": -0.02, "spread": "0.10 eV"}, "the_same_with_the_product_settled_to_a_lower_form_which_the_rates_do_not_use_eV": {"r²SCAN+rVV10": -0.14, "rev-vdW-DF2": -0.14, "optB88-vdW": -0.2, "HSE06-D3(BJ)": -0.17, "ωB97M-V": -0.16, "spread": "0.06 eV (43%)"}, "desorption_barrier_of_the_by_product_eV": {"r²SCAN+rVV10": 0.55, "rev-vdW-DF2": 0.53, "optB88-vdW": 0.59, "HSE06-D3(BJ)": 0.54, "ωB97M-V": 0.48, "spread": "0.11 eV (20%)"}, "vibrations": "calculated", "log10_prefactor_per_second_at_250_C": 12.2}, "other_reactions": [{"equation": "AcOH → OAc* + H*, by O–H scission, opening one of the face's Si–O bonds", "doubts": ["Its top is the highest structure on the lowest way through all that DFT's search calculated, and may be no true saddle.", "Some of these results are doubtful; see the notes after them."], "r²SCAN+rVV10": {"reaction_energy_eV": -0.92}, "notes_on_the_results": {"doubts": ["At 250 °C its product mostly falls back.", "Its top has no imaginary vibration among the atoms that were moved, so it's very flat, or needs more of the face to move."]}}]}}, "inhibitor_layers": {"TiN(100)": {"form": "a layer of C₂H₃O₂ from AcOH, held by O–Ti bonds (AcOH → C₂H₃O₂* + ½ H₂)", "molecules_in_the_cell": 10, "molecules_per_nm2": 5.6, "height_Å": 4.5, "bonds_to_the_face": {"O–Ti": {"for_each_molecule": 2.0, "mean_Å": 2.05}}, "share_of_the_face_hidden_from_above": 0.87, "widest_opening_from_above_Å": 1.7, "widest_opening_with_one_missing_Å": 4.1, "energy_of_adding_the_first_eV": {"r²SCAN+rVV10": -2.52, "rev-vdW-DF2": -2.22, "optB88-vdW": -2.38, "spread": "0.30 eV (12%)"}, "loss_by_heat": {"equation": "C₂H₃O₂* → C₂H₃O* + O*", "doubts": ["An acid's layer on a metal may also decompose by C–H scission, which wasn't searched, and so may go far sooner than this.", "Some of these results are doubtful; see the notes after them."], "reaction_energy_eV": {"r²SCAN+rVV10": 1.97, "rev-vdW-DF2": 2.08, "optB88-vdW": 1.93, "spread": "0.15 eV (8%)"}, "vibrations": "calculated and estimated", "log10_rate_of_crossing_its_top_per_molecule_per_second": {"r²SCAN+rVV10": [-13.0, -7.9, -4.5], "rev-vdW-DF2": [-13.8, -8.6, -5.1], "optB88-vdW": [-12.5, -7.6, -4.2], "spread": [1.3, 1.0, 0.9]}, "notes_on_the_results": {"doubts": ["By r²SCAN+rVV10 at 250 °C its product mostly falls back, so its rate of crossing is an upper limit on its decomposing by this path.", "In C₂H₃O₂* → C₂H₃O* + O* nothing was followed to the gas. Its products lie where the path ended, which may be far above their lowest places. So the molecule may decompose nearly as fast as it crosses that top."]}}, "loss_by_H₂": {"equation": "C₂H₃O₂* + H₂ → AcOH + H*", "doubts": ["Some of these results are doubtful; see the notes after them."], "note": "In r²SCAN+rVV10 its top is crossed far faster than this, and the rate is set by the escape of what leaves.", "reaction_energy_with_the_by_product_adsorbed_eV": {"r²SCAN+rVV10": 1.04, "rev-vdW-DF2": 1.06, "optB88-vdW": 1.09, "spread": "0.05 eV (5%)"}, "reaction_energy_with_the_by_product_in_the_gas_eV": {"r²SCAN+rVV10": 2.88, "rev-vdW-DF2": 2.73, "optB88-vdW": 2.93, "spread": "0.20 eV (7%)"}, "vibrations": "calculated", "log10_rate_per_molecule_per_second": {"r²SCAN+rVV10": [-26.1, -19.5, -15.0], "rev-vdW-DF2": [-24.4, -18.1, -13.8], "optB88-vdW": [-26.7, -20.0, -15.4], "spread": [2.3, 1.9, 1.6]}, "notes_on_the_results": {"doubts": ["Another proposed path, which might be lower, came to nothing in DFT.", "Its saddle is very loose, or another motion's."]}}}, "SiO₂": {"form": "a layer of C₂H₃O₂ from AcOH, held by O–Si bonds, in place of some of the face's OH (AcOH + OH* → C₂H₃O₂* + H₂O)", "molecules_in_the_cell": 5, "molecules_per_nm2": 3.4, "height_Å": 2.2, "bonds_to_the_face": {"O–Si": {"for_each_molecule": 1.0, "mean_Å": 1.65}}, "hydrogen_bonds": {"the face's O–H to its O": {"for_each_molecule": 0.2, "mean_Å": 1.73}}, "share_of_the_face_hidden_from_above": 0.6, "widest_opening_from_above_Å": 4.5, "widest_opening_with_one_missing_Å": 7.0, "face's_protons_left_in_the_cell": {"O–H": 1}, "energy_of_adding_the_first_eV": {"r²SCAN+rVV10": -0.14, "rev-vdW-DF2": -0.14, "optB88-vdW": -0.2, "HSE06-D3(BJ)": -0.17, "ωB97M-V": -0.16, "spread": "0.06 eV (43%)"}, "loss_by_heat": {"equation": "C₂H₃O₂* + H* → AcOH", "doubts": ["Some of these results are doubtful; see the notes after them."], "reaction_energy_with_the_by_product_in_the_gas_eV": {"r²SCAN+rVV10": 1.58, "rev-vdW-DF2": 1.35, "optB88-vdW": 1.54, "HSE06-D3(BJ)": 1.57, "ωB97M-V": 1.6, "spread": "0.25 eV (16%)"}, "vibrations": "calculated", "log10_rate_per_molecule_per_second": {"r²SCAN+rVV10": [0.2, 3.3, 5.2], "rev-vdW-DF2": [2.6, 4.8, 6.3], "optB88-vdW": [0.8, 3.9, 5.8], "HSE06-D3(BJ)": [0.0, 2.8, 4.6], "ωB97M-V": [0.0, 3.3, 5.2], "spread": [2.6, 2.0, 1.7]}, "notes_on_the_results": {"doubts": ["The step C₂H₃O₂* + H* → AcOH uses up a cell's 1 remaining acidic H, so by itself it can take at most 1 of its 5 molecules, and only thins the layer.", "The layer is crowded, in that its weakest molecule gains 0.3 eV less than a lone one in r²SCAN+rVV10. Any one molecule's loss can relieve that, so a fast loss may only thin the layer."]}}, "loss_by_H₂": {"equation": "C₂H₃O₂* + H₂ → AcOH + H*", "doubts": ["Some of these results are doubtful; see the notes after them."], "reaction_energy_with_the_by_product_in_the_gas_eV": {"r²SCAN+rVV10": 1.15, "rev-vdW-DF2": 1.04, "optB88-vdW": 1.22, "HSE06-D3(BJ)": 1.04, "ωB97M-V": 1.14, "spread": "0.18 eV (16%)"}, "vibrations": "calculated", "log10_rate_per_molecule_per_second": {"r²SCAN+rVV10": [-16.6, -12.8, -10.3], "rev-vdW-DF2": [-16.5, -12.8, -10.2], "optB88-vdW": [-17.3, -13.4, -10.8], "HSE06-D3(BJ)": [-16.8, -13.0, -10.4], "ωB97M-V": [-18.7, -14.5, -11.7], "spread": [2.2, 1.7, 1.5]}, "notes_on_the_results": {"doubts": ["The layer is crowded, in that its weakest molecule gains 0.3 eV less than a lone one in r²SCAN+rVV10. Any one molecule's loss can relieve that, so a fast loss may only thin the layer."]}}}}, "precursor_on_a_full_layer": {"SiO₂": {"note": "These take the layer as given, though r²SCAN+rVV10 doesn't show it to stay at 150 or 250 or 350 °C.", "cell": "1.45 nm², with 126 atoms in the slab and its layer, 1×1 k-points and a cutoff of 540 eV", "whole_molecule": {"held_by": "no bond or hydrogen bond, going by distances", "shortest_distances_Å": {"its O to an inhibitor's C": 2.81}, "height_of_its_Mo_above_the_undisturbed_layer's_highest_heavy_atom_Å": 0.3, "bader_charge_of_the_bound_molecule_e": -0.01, "binding_energy_eV": {"r²SCAN+rVV10": -0.7, "rev-vdW-DF2": -0.55, "optB88-vdW": -0.85, "HSE06-D3(BJ)": -0.73, "ωB97M-V": -0.75, "spread": "0.30 eV (43%)"}, "vibrations": "estimated", "desorption": {"log10_prefactor_per_second_at_250_C": 16.4, "log10_rate_constant_per_second": {"r²SCAN+rVV10": [9.4, 10.7, 11.6], "rev-vdW-DF2": [11.2, 12.2, 12.9], "optB88-vdW": [7.6, 9.3, 10.5], "HSE06-D3(BJ)": [9.0, 10.4, 11.4], "ωB97M-V": [8.8, 10.3, 11.3], "spread": [3.6, 2.9, 2.4]}}}, "other_reactions": [{"equation": "Mo(CO)₆ → Mo(CO)₅* + CO", "r²SCAN+rVV10": {"reaction_energy_with_the_by_product_in_the_gas_eV": 0.63}}]}}, "precursor_on_a_layer_with_one_molecule_missing": {"TiN(100)": {"cell": "1.78 nm², with 223 atoms in the slab and its layer, 2×2 k-points and a cutoff of 540 eV", "not_searched": ["The clean face's reaction Mo(CO)₆ → MoC₆O₆*, with new covalent bonds wasn't searched here."], "whole_molecule": {"held_by": "bonding of its O to the face's Ti", "shortest_distances_Å": {"its O to the face's Ti": 2.22}, "height_of_its_Mo_above_the_undisturbed_layer's_highest_heavy_atom_Å": 0.8, "bader_charge_of_the_bound_molecule_e": -0.26, "binding_energy_eV": {"r²SCAN+rVV10": -1.02, "rev-vdW-DF2": -0.71, "optB88-vdW": -1.08, "spread": "0.37 eV (36%)"}, "vibrations": "estimated", "desorption": {"log10_prefactor_per_second_at_250_C": 17.8, "log10_rate_constant_per_second": {"r²SCAN+rVV10": [6.6, 8.7, 10.2], "rev-vdW-DF2": [10.3, 11.8, 12.7], "optB88-vdW": [5.9, 8.2, 9.8], "spread": [4.4, 3.6, 2.9]}}}, "fastest_reaction_by_r²SCAN+rVV10_at_250_C": {"equation": "[C₂H₃O₂]* + Mo(CO)₆ → [C₂H₃O₂]Mo(CO)₅* + CO, where the inhibitor's group is in square brackets", "doubts": ["Some of these results are doubtful; see the notes after them."], "sort": "an attack at a lone pair of the inhibitor's O", "lengths_at_its_top_Å": {"Mo–C, parting": 3.93, "Mo–O, forming": 3.12}, "reaction_energy_with_the_by_product_adsorbed_eV": {"r²SCAN+rVV10": 0.2, "rev-vdW-DF2": 0.42, "optB88-vdW": 0.07, "spread": "0.35 eV (175%)"}, "vibrations": "estimated", "log10_prefactor_per_second_at_250_C": 12.5, "notes_on_the_results": {"doubts": ["Its final products' energy isn't known, so its rate is an upper limit.", "The surface without what leaves has no sound energy, so the rate takes that leaving to be free.", "Other bonds changed too, or an inhibitor was pushed up, and the energies include that."]}}, "other_reactions": [{"equation": "Mo(CO)₆ → Mo(CO)₅* + CO*", "doubts": ["Some of these results are doubtful; see the notes after them."], "r²SCAN+rVV10": {"reaction_energy_eV": -0.49}, "notes_on_the_results": {"doubts": ["No barrier was found.", "At 250 °C its product mostly falls back.", "That nothing hinders its way from the gas is the learned potential's finding alone.", "Its own way in had a hump, which isn't counted, since in the learned potential another pose gets to the face more easily. No path between the two was searched."]}}]}, "SiO₂": {"note": "These take the layer as given, though r²SCAN+rVV10 doesn't show it to stay at 150 or 250 or 350 °C.", "cell": "1.45 nm², with 121 atoms in the slab and its layer, 1×1 k-points and a cutoff of 540 eV", "whole_molecule": {"held_by": "no bond or hydrogen bond, going by distances", "shortest_distances_Å": {"its O to an inhibitor's C": 2.82}, "height_of_its_Mo_above_the_undisturbed_layer's_highest_heavy_atom_Å": 0.4, "bader_charge_of_the_bound_molecule_e": -0.01, "binding_energy_eV": {"r²SCAN+rVV10": -0.65, "rev-vdW-DF2": -0.51, "optB88-vdW": -0.78, "HSE06-D3(BJ)": -0.65, "ωB97M-V": -0.68, "spread": "0.27 eV (42%)"}, "vibrations": "estimated", "desorption": {"log10_prefactor_per_second_at_250_C": 16.4, "log10_rate_constant_per_second": {"r²SCAN+rVV10": [10.0, 11.2, 12.1], "rev-vdW-DF2": [11.7, 12.6, "at once"], "optB88-vdW": [8.5, 10.0, 11.0], "HSE06-D3(BJ)": [10.0, 11.2, 12.0], "ωB97M-V": [9.6, 10.9, 11.8], "spread": [3.2, 2.6, null]}}}, "fastest_reaction_by_r²SCAN+rVV10_at_250_C": {"equation": "Mo(CO)₆ → Mo(CO)₅* + CO", "sort": "loss of its CO to the gas", "lengths_at_its_top_Å": {"Mo–C, parting": 3.18, "Mo–O, forming": 2.91}, "reaction_energy_with_the_by_product_in_the_gas_eV": {"r²SCAN+rVV10": 0.65, "rev-vdW-DF2": 0.8, "optB88-vdW": 0.47, "HSE06-D3(BJ)": 0.6, "ωB97M-V": 0.42, "spread": "0.38 eV (58%)"}, "desorption_barrier_of_the_by_product_eV": {"r²SCAN+rVV10": 0.21, "rev-vdW-DF2": 0.16, "optB88-vdW": 0.25, "HSE06-D3(BJ)": 0.17, "ωB97M-V": 0.21, "spread": "0.09 eV (43%)"}, "vibrations": "calculated and estimated", "log10_prefactor_per_second_at_250_C": 13.1}, "other_reactions": [{"equation": "[C₂H₃O₂]* + Mo(CO)₆ → [C₂H₃O₂]Mo(CO)₅* + CO, where the inhibitor's group is in square brackets", "r²SCAN+rVV10": {"reaction_energy_with_the_by_product_in_the_gas_eV": 0.47}}]}}, "comparison": {"about": "These are calculated steps on ideal slabs, and no forecast of whether or where a film grows, even where the methods agree. A rule that we built on such steps called 22 of 50 published cases of selective deposition rightly (44%), where always saying “no selectivity” gets 25. What follows comes from the same states as the rates above. The precursor's uptake is how often an empty site gains it for at least a second. Where the bound molecule stays that long, every collision is assumed to count, less any that a calculated saddle before that state turns back. Otherwise it's the collisions times the chance of its likeliest reaction that leaves its central atom there. It has a range where a product can fall back or carry that atom off, or where the whole molecule, if it ignored its neighbours, would fill most sites but leaves within a second, as the further step that uses that state up takes a second or no time. Where r²SCAN+rVV10 has a by-product leave within that second, its calculated exit is the further step, and gives no range. By our own criterion the inhibitor stays where a lone molecule takes the layer's form within 100 s at 100 Pa, and then can't return to the gas within a second. A form that loses an H to a metal, or an acidic one to a bare metallic nitride's N or a metal's adsorbed O (whose hop to the metal is assumed), stays instead unless it's over 0.2 eV uphill in free energy, with that H adsorbed or gone as H₂ at 0.1 Pa, and always where we lack the H's energy. The layer is then taken to be complete, unless heat removes one of its molecules, or takes one over the top of a scission on a metal (other than a β hydrogen's), within a second, which may only thin it, and the precursor then has no rate. Nor has it where a form that wouldn't last crosses such a top, or loses one of two fragments other than H, sooner than it returns to the gas. Otherwise, where no form stays the surface is taken to be clean, though a few molecules may still break there, and where only another form does, whose layer wasn't calculated, the precursor has no rate. A layer is full by our own cut-off on what a further molecule gains, and a missing molecule's site is as it was before the inhibitor came. Further bonds, cross-links and reactions of a molecule's leftover ligands are left out, and only a few sorts of loss were searched. A form that has given off a by-product is assumed not to return, though on a hydroxylated oxide it might, by taking a neighbouring OH's proton.", "the_inhibitor's_fate": {"TiN(100)": {"note": "These leave out a possible way of decomposing, which wasn't searched.", "r²SCAN+rVV10": ["stays", "stays", "stays"], "rev-vdW-DF2": ["stays", "stays", "stays"], "optB88-vdW": ["stays", "stays", "stays"]}, "SiO₂": {"r²SCAN+rVV10": ["is thinned by heat", "is thinned by heat", "is thinned by heat"], "rev-vdW-DF2": ["is thinned by heat", "is thinned by heat", "is thinned by heat"], "optB88-vdW": ["is thinned by heat", "is thinned by heat", "is thinned by heat"], "HSE06-D3(BJ)": ["stays", "is thinned by heat", "is thinned by heat"], "ωB97M-V": ["is thinned by heat", "is thinned by heat", "is thinned by heat"]}}, "log10_of_the_precursor's_uptake_on_TiN(100)_over_that_on_SiO₂": {"without the inhibitor": {"r²SCAN+rVV10": [9.9, 8.8, 7.8], "rev-vdW-DF2": [11.5, "7.5 to 9.5", "3.9 to 7.8"], "optB88-vdW": [7.1, 6.4, "3.2 to 6.1"], "spread": [4.4, 3.1, 4.6]}}, "at_250_C": {"the inhibitor": "By r²SCAN+rVV10, on TiN(100) the inhibitor stays, and on SiO₂ it is thinned by heat. On TiN(100) the layer's form lasts only if the H that it loses is carried off. On TiN(100) the layer may decompose far sooner than calculated, by a scission that wasn't searched. On SiO₂ heat removes a better-held molecule of the layer in about 10^-3 s (C₂H₃O₂* + H* → AcOH, +1.6 eV), but that uses up the acidic H, and so only thins it. What that leaves can differ from the calculated gap.", "without the inhibitor": "By r²SCAN+rVV10, on TiN(100) the precursor is taken up by reacting (Mo(CO)₆ → Mo(CO)₅* + CO* (one of its paths)), at about 10^4 s⁻¹. On TiN(100) part of that reaction's way has no calculated top, so the rate may be too high. On SiO₂ the precursor is taken up by reacting (Mo(CO)₆ → Mo(CO)₅* + CO), at about 10^-5 s⁻¹. Its calculated uptake is at least tenfold faster on TiN(100) by all 3 methods."}}}